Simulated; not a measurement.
{"formula": "Ca5Ge2As2", "space_group": "Cmce", "property": "magnetic ground state among collinear orders", "method": {"name": "r²SCAN+rVV10", "program": "dft", "known_error": "On insulators without a U in our tests, it told rightly whether a magnet has a net moment or is an antiferromagnet in 124 of 135, missed measured ordered moments by 0.4 μB on average, and gave an order to 9 of 22 that really have none. Its competing phases and elements may have used any of our builds. Put on one zero, their energies agreed within 0.13 meV per atom in nine of ten, but about one magnetic run in fifty ended in another state."}, "notes": ["The moments are spins alone, and a site's is that within a sphere whose radius is about 0.4 of its atom's shortest bond."], "caution": "Some of these results are doubtful; see the notes after them.", "structure": {"cell": {"a": 15.318, "b": 7.769, "c": 7.788}, "sites": [["Ca", "4a", 0, 0, 0], ["Ca", "16g", 0.1469, 0.1728, 0.3319], ["Ge", "8f", 0, 0.1094, 0.6103], ["As", "8d", 0.1962, 0, 0]], "relaxed_in": "r²SCAN+rVV10", "starting_structure": "a calculated one from the Alexandria database"}, "values": {"magnetic_order": "antiferromagnetic", "kind_of_order_is_decided_in_this_method": true, "net_moment_μB_per_formula_unit": 0.0, "site_moments_μB": {"Ge": [0.16, -0.16]}, "list_of_orders": [{"order": "the ground state's order (spins opposed in all of the Ge–Ge pairs at 4.46 Å and none at 7.96 Å)", "energy_meV_per_magnetic_atom": -11.1}, {"order": "spins opposed in half of the Ge–Ge pairs at 4.46 Å and half at 7.96 Å", "energy_meV_per_magnetic_atom": -9.5}, {"order": "spins opposed in all of the Ge–Ge pairs at 4.46 Å and all at 7.96 Å", "energy_meV_per_magnetic_atom": -8.7}, {"order": "spins opposed in none of the Ge–Ge pairs at 4.46 Å and all at 7.96 Å", "energy_meV_per_magnetic_atom": -7.7}, {"order": "parallel spins", "energy_meV_per_magnetic_atom": 0}]}, "ground_state": {"method": "r²SCAN+rVV10", "program": "dft", "energy_above_hull_meV_per_atom": 57}, "notes_on_the_results": {"notes": ["By their coarse meshes of k-points, the list's energies can be several meV off.", "Spins are parallel out to 2.42 Å, and opposed in all of the Ge–Ge pairs at 4.46 Å and in none at 6.31 Å. The spins form (010) layers 1.7 to 2.2 Å apart, two up and two down.", "This is the lowest state found from 12 collinear starts. The list's distances and energies, per Ge, are from rougher runs with fewer k-points, on the structure relaxed from parallel spins. With the full k-points, and relaxed only where that promised a gain, this state lies 10.9 meV per Ge below parallel spins. Relaxing this order promised next to no gain, so its structure is the one to which the parallel start relaxed. The list leaves out the state without moments, which lies at +62.", "In r²SCAN+rVV10, a gap as narrow as this crystal's is often half the real one, or less."]}}